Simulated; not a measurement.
{"formula": "TbVO4", "space_group": "I4_1/amd", "property": "the elastic constants, and the bulk, shear and Young's moduli", "method": {"name": "small strains, starting from the crystal as relaxed in r²SCAN+D3", "program": "our DFT code", "run_in": "r²SCAN+D3", "as_run": ["Our DFT code strained the relaxed crystal, in r²SCAN+D3."], "in_general": "The cell is strained slightly along each independent direction, its atoms are relaxed, and the elastic constants are read from the stresses, in the ground state's own method and magnetic order. The moduli are Hill's means for a dense polycrystal at 0 K. They say how a perfect crystal gives at first, and nothing of when it yields or breaks. Our DFT code, VASP or ABINIT gives the forces and stresses, and our own scripts fit the constants to them. Outside our DFT code they also relax the atoms, and they correct VASP's stress for its cutoff.", "caveats": ["Our PAW files hold the 4f electrons of Tb in the core, as those of a trivalent ion, so its 4f moments and levels are left out unless a method treats that shell by name."]}, "notes": ["Our DFT code strained the relaxed crystal, in r²SCAN+D3."], "caution": "Some of these results are doubtful; see the notes after them.", "values": {"bulk_modulus_in_GPa": 146, "shear_modulus_in_GPa": 53, "Young's_modulus_in_GPa": 142}, "structure": {"origin_choice": 2, "cell": {"a": 7.135, "c": 6.281}, "sites": [["Tb", "4a", 0, 0.75, 0.125], ["V", "4b", 0, 0.25, 0.375], ["O", "16h", 0, 0.0664, 0.2014]], "relaxed_in": "r²SCAN+D3", "starting_structure": "a measured one from the Crystallography Open Database"}, "notes_on_the_results": {"notes": ["Elastic constants in GPa (atoms relaxed under strains of about 1%, x along a and y in the plane of a and b): C₁₁ = 268, C₁₂ = 50.6, C₁₃ = 90.6, C₃₃ = 333, C₄₄ = 49.1, C₆₆ = 16.1.", "A polycrystal, by Hill's mean: bulk modulus 146 GPa, shear modulus 53.2 GPa, Young's modulus 142 GPa, Poisson's ratio 0.34. The crystal is so anisotropic that the mean is only a rough guide, since Reuss's and Voigt's bounds put the shear modulus between 41.0 and 65.4 GPa."]}, "run_times": {"this_calculation": ["Our DFT code, r²SCAN+D3 relaxation in a fixed cell for the elastic constants, 3 runs (12 atoms, 5×5×5 k-mesh): from 10 s (5 steps) to 16 s (4 steps) on 16 vCPUs, summing to 38 s.", "Our DFT code, r²SCAN+D3 relaxation in a fixed cell for the elastic constants (12 atoms, 5×5×5 k-mesh, 4 steps): 31 s on 4 vCPUs (Intel Xeon).", "Together these used 12 vCPU-minutes."]}}